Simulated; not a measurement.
{"formula": "CaIn2P2", "space_group": "P6_3/mmc", "property": "doping limits", "method": {"name": "r²SCAN supercells of the charged native defects, at one k-point, corrected for their size, and set against HSE06's band edges", "program": "VASP 6.6.1, with our DFT code for the band edges and the permittivity, and pydefect 0.10.1 for the correction", "known_error": "Where two crystals' limits differed by 0.75 eV or more, the one with the lower value had reached the higher measured carrier density in 26 of 26 p-type pairs, mostly against three oxides, and 36 of 47 n-type ones, and in wide gaps the limits can be too hopeful by 0.7 eV or more."}, "notes": ["The limits are from vacancies of Ca, In and P; the vacancy of a whole In₂ group; interstitial Ca, In and P; the antisites Ca on In, Ca on P, In on Ca, In on P, P on Ca and P on In. Net charges are in brackets, with any spin. The elements' usual charges are no guide here, so each is taken with its electrons paired at growing charges of both signs, up to one that is too great for it, and beyond 4 only as far as its ions' full charges lead. One that involves only Ca keeps its usual charge, though. Unpaired electrons are tried where one of those states has a level for them. A listed state needn't be the defect's stable one anywhere in the gap, and at a high charge may include carriers that the host traps beside it. A defect that rebuilds its bonds in a way that wasn't calculated may cost less, which would make a limit too hopeful. No group was calculated as an interstitial. The supercell has 70 atoms, and its images lie 10.7 Å apart. There, at one mean-value k-point, away from Γ, VASP relaxed 141 defect structures with PBEsol, and then, with r²SCAN, each defect's best at each charge that it held. A relaxation stops, often at its first step in the second functional, once it is predicted to gain under 4 meV more in the first or 8 meV in the second, and that gain is counted. One that runs out of steps may have up to 50 meV left. The size correction (after Kumagai and Oba) uses a static permittivity of 15.9 to 19.5 by axis.", "A limit is the Fermi level at which the first of these native defects costs nothing, and says nothing of whether a dopant dissolves or is shallow."], "values": {"host_band_gap_eV": 1.12, "p_type_limit_above_valence_band_eV": -1.15, "n_type_limit_below_conduction_band_eV": 0.0, "growth_for_these_limits": "the best for each doping"}, "structure": {"cell": {"a": 4.048, "c": 17.479}, "sites": [["Ca", "2a", 0, 0, 0], ["In", "4f", "1/3", "2/3", 0.1701], ["P", "4f", "1/3", "2/3", 0.6027]], "relaxed_in": "r²SCAN", "starting_structure": "a measured one from the Crystallography Open Database"}, "ground_state": {"method": "r²SCAN", "program": "our DFT code", "energy_above_hull_meV_per_atom": 0, "magnetic_order": "none"}, "notes_on_the_results": {"notes": ["Aligned by the mean electrostatic potential, HSE06's valence-band top lies 0.17 eV below r²SCAN's, and its conduction-band bottom 0.10 eV above r²SCAN's, whose gap is 0.84 eV with the supercell's settings. The chemical potentials are bounded by the crystal's competing phases, calculated in our DFT code with r²SCAN at 0 K. Any lower form of its own formula is ignored.", "p-type limit: −1.15 eV, counted from the valence-band top into the gap, and so inside the band. Only with the Fermi level there would In on P (4+) and P on In (2+) cost nothing. This is in the growth that favours p-type doping most, with chemical potentials, counted from the elements at 0 K, of −2.39 eV for Ca, −0.27 eV for In and −0.49 eV for P, in equilibrium with solid InP from the Materials Project.", "In that growth, with the Fermi level at the valence-band top, the formation energies, in the order in which the donors would pin it, are 4.59 eV for In on P (4+), 2.29 eV for P on In (2+), 2.32 eV for interstitial Ca (2+), 3.74 eV for interstitial In (3+), 4.04 eV for In on P (3+, spin 1/2), 3.05 eV for interstitial In (2+, spin 1/2), 4.69 eV for interstitial P (3+), 3.32 eV for In on P (2+, spin 1), 1.69 eV for In on Ca (+), 5.31 eV for Ca on P (3+), 3.88 eV for interstitial P (2+, spin 1/2), 2.00 eV for the P vacancy (+), 2.31 eV for Ca on In (+), 2.47 eV for P on In (+, spin 1/2), 2.48 eV for interstitial In (+), 5.12 eV for Ca on P (2+, spin 1/2), 2.85 eV for In on P (+, spin 1/2), 3.09 eV for P on Ca (+), 3.27 eV for interstitial P (+), 3.36 eV for interstitial Ca (+, spin 1/2) and 4.97 eV for Ca on P (+). Where a defect costs more at a greater charge, by these energies it never takes that charge with the Fermi level in the gap. In on P (4+) has 1 P at 2.72 Å and 6 In at 2.95 to 3.20 Å, where P had 3 In at 2.62 Å and 3 Ca at 2.95 Å (of which 3 Ca are now 4.79 to 4.82 Å away), and lies 2.2 Å off the site.", "n-type limit: 0.00 eV, counted from the conduction-band bottom into the gap. With the Fermi level there, the Ca vacancy (2−) costs nothing. By HSE06's edges that is too near the edge to tell whether n-type doping is hindered. This is in the growth that favours n-type doping most, with chemical potentials, counted from the elements at 0 K, of −1.63 eV for Ca, −0.07 eV for In and −1.06 eV for P, in equilibrium with solid CaIn₂ from the Materials Project and solid Ca₃InP₃ from the Materials Project.", "In that growth, with the Fermi level at the conduction-band bottom, the formation energies, in the order in which the acceptors would pin it, are −0.01 eV for the Ca vacancy (2−), 0.01 eV for the In vacancy (3−), 0.03 eV for Ca on In (−), 0.40 eV for the In₂ vacancy (4−), 0.70 eV for the P vacancy (3−), 0.61 eV for In on P (2−), 0.77 eV for the P vacancy (2−, spin 1/2), 0.83 eV for the In vacancy (2−, spin 1/2), 3.74 eV for P on Ca (5−), 3.36 eV for P on In (4−), 0.85 eV for In on Ca (−), 2.80 eV for P on Ca (3−), 3.74 eV for P on Ca (4−, spin 1/2), 2.87 eV for interstitial In (3−), 0.98 eV for the P vacancy (−), 1.01 eV for In on P (−, spin 1/2), 3.07 eV for P on In (3−, spin 1/2), 3.68 eV for interstitial P (3−), 2.70 eV for interstitial In (2−, spin 1/2), 2.75 eV for P on In (2−), 3.02 eV for P on Ca (2−, spin 1/2), 3.07 eV for Ca on P (2−, spin 1/2), 3.50 eV for interstitial P (2−, spin 1/2), 1.87 eV for the In vacancy (−), 2.77 eV for interstitial P (−), 2.79 eV for interstitial In (−), 2.98 eV for P on In (−, spin 1/2), 2.99 eV for Ca on P (−) and 3.67 eV for P on Ca (−). Where a defect costs more at a greater charge, by these energies it never takes that charge with the Fermi level in the gap. Around the Ca vacancy (2−), its 6 nearest P (at first 2.95 Å away) move by under 0.05 Å on average.", "The In vacancy (+), the P vacancy (3+), the P vacancy (2+), the In₂ vacancy (2+), the In₂ vacancy (+), Ca on In (3+), Ca on In (2+), Ca on P (5+), Ca on P (4+), In on Ca (3+), In on Ca (2+), In on P (6+), In on P (5+), P on Ca (3+), P on Ca (2+), P on In (4+), P on In (3+) and the In₂ vacancy (2−) are left out, since each doesn't hold that charge here, and takes electrons from the valence band or from distant atoms. The In₂ vacancy (6−), the In₂ vacancy (5−), Ca on In (3−), Ca on In (2−), Ca on P (3−), In on Ca (3−), In on Ca (2−), In on P (4−), In on P (3−), P on In (6−) and P on In (5−) are left out, since each doesn't hold that charge here, and gives electrons to the conduction band or to distant atoms. Whether a defect holds a charge was tested only in PBEsol or r²SCAN, so a state that is left out might be held with the Fermi level between r²SCAN's band edge and HSE06's. Both limits lie beyond r²SCAN's own band edges, so such a state could pin the Fermi level sooner. A hole or an electron in a wide orbital that is made of a band's own states is taken to move with that band's edge from r²SCAN to HSE06. The formation energies above include that change, which is 0.10 eV for interstitial Ca (+, spin 1/2), 0.35 eV for In on Ca (+) and 0.10 eV for Ca on P (2−, spin 1/2). Far inside a band, a charge state that wasn't calculated can form first. So may one that the defect doesn't hold at the band's edge. Such a limit can therefore be too hopeful, by up to about 1 eV.", "The remaining notes are on the crystal's structure and ground state.", "At its size, the gap in r²SCAN is typically 20 to 40% too narrow, by our tests, and can be under half the real one."]}, "run_times": {"this_property": ["Our DFT code, r²SCAN single point (10 atoms, 72 k-points): 11 s on 4 vCPUs (Intel Xeon Platinum 8488C).", "Our DFT code, HSE06 single point with band energies (10 atoms, 98 k-points, bands at 3 k-points): 84 s on 16 vCPUs (AMD EPYC).", "Our DFT code, r²SCAN single point with band energies (10 atoms, 98 k-points, bands at 4 k-points): 9 s on 4 vCPUs (AMD EPYC).", "Our DFT code, r²SCAN DFPT Γ-point phonons, permittivity and Born charges with their ground state (10 atoms, 128 k-points, further k-points of its own for the field's response): 95 s on 16 vCPUs (Intel Xeon).", "pydefect, finite-size charge corrections, 198 runs: 2 to 5 s each on 4 vCPUs, summing to 9.2 min.", "Its runs, timed or not, include those on the perfect crystal, and any on an element, but not those behind its hull of competing phases."]}}